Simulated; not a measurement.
{"formula": "Zr5Ge3", "space_group": "P6_3/mcm", "property": "relaxed structure and ground state", "method": {"name": "PBEsol", "program": "VASP 6.6.1", "in_general": "The crystal is relaxed with density functional theory in VASP, a plane-wave PAW code, using PBEsol, a GGA functional, with spin. DFT starts from a learned potential's guess (PET-MAD or PET-OMat) where that lies near the starting structure, and from the starting structure too where the guess goes far. A few collinear magnetic orders are tried wherever a moment survives, and the relaxation keeps the starting symmetry unless such an order lowers it. All this is at 0 K, for perfectly ordered crystals, without zero-point energy, spin–orbit coupling, a Hubbard U or long-range dispersion forces. VASP gives the energies, forces and stresses, and our own optimiser moves the atoms and the cell, with the stress corrected for the finite cutoff."}, "structure": {"cell": {"a": 8.016, "c": 5.553}, "sites": [["Zr", "4d", "1/3", "2/3", 0], ["Zr", "6g", 0.2532, 0, 0.25], ["Ge", "6g", 0.6113, 0, 0.25]], "relaxed_in": "PBEsol", "starting_structure": "a calculated one from the Materials Project", "before_relaxation": {"space_group": "P6_3/mcm", "cell": {"a": 8.077, "c": 5.62}, "sites": [["Zr", "4d", "1/3", "2/3", 0], ["Zr", "6g", 0.2541, 0, 0.25], ["Ge", "6g", 0.6119, 0, 0.25]]}}, "values": {"volume_Å3_per_atom": 19.31, "density_g_per_cm3": 7.24, "formation_energy_eV_per_atom": -0.878, "band_gap_eV": 0.0, "magnetic_order": "none"}, "notes_on_the_results": {"notes": ["Relaxed Zr₅Ge₃: space group P6_3/mcm, 16 atoms in the primitive cell, 19.31 Å³ per atom, 7.24 g/cm³", "Neighbours: Zr1 has 8 Zr (2 at 2.78 and 6 at 3.35 Å) and 6 Ge at 2.84 Å. Zr2 has 5 Ge (2 at 2.74, 1 at 2.87 and 2 at 2.98 Å) and 10 Zr (4 at 3.35, 4 at 3.44 and 2 at 3.51 Å). Ge has 9 Zr at 2.74 to 2.98 Å. The shortest Ge–Ge distance is 3.30 Å.", "Formation energy: −0.878 eV per atom, from hcp Zr (space group P6_3/mmc) and Ge (space group Fd-3m).", "Magnetism: no moments. No lower state came from starting with parallel spins.", "Band gap (PBEsol): none, so it is a metal. The density of states at the Fermi level, averaged over about 0.1 eV, is 0.46 per eV per atom."]}, "run_times": {"this_calculation": ["VASP, PBEsol single point, 4 runs (16 atoms): from 51 s (96 k-points, light settings) to 4.5 min (96 k-points, spin-polarised, light settings) on 32 vCPUs, summing to 9.2 min.", "The learned potential PET-OMat, finite-difference Hessian to precondition DFT's relaxation, 2 runs (16 atoms): 7 to 11 s each on 4 vCPUs.", "VASP, PBEsol relaxation, 2 runs (16 atoms): 2.7 min (96 k-points, 4 steps) and 3.7 min (175 k-points, 3 steps) on 32 vCPUs (Intel Xeon).", "VASP, PBEsol single point with band energies (16 atoms, 175 k-points, bands at 68 k-points): 12 min on 32 vCPUs (Intel Xeon).", "Together these used 15 vCPU-hours."]}}